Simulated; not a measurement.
{"formula": "Cu2S", "space_group": "Pnma", "property": "elastic stiffness", "method": {"name": "r²SCAN, from the stresses under strains of about 1% with the atoms relaxed, at 0 K", "program": "dft", "known_error": "In our tests of r²SCAN on semiconductors and insulators without moments, the bulk modulus was typically 6% from the measured one (167 crystals), and the shear modulus 4%, mostly too high (57). The strained cells have tetrahedra with Blöchl's correction."}, "notes": ["The constants are the independent ones, in Voigt's notation, with x along a and y in the plane of a and b.", "The first three moduli are a polycrystal's, as Hill's means of Reuss's and Voigt's bounds, and they give the sound speeds and the Debye temperature. The hydrostatic bulk modulus is a single crystal's, in the limit of zero pressure. The minimum conductivity is Cahill's estimate of what vibrations alone would carry in the same solid fully disordered, at high temperature, and isn't the crystal's.", "An elastically stable crystal can still have unstable vibrations.", "The remaining notes are on the crystal's structure and ground state.", "r²SCAN puts Cu's and Ag's filled d levels too high, so such a compound's gap is typically 0.6 to 1.1 eV too narrow, and can close."], "caution": "Some of these results are doubtful; see the notes after them.", "structure": {"cell": {"a": 7.032, "b": 3.992, "c": 6.472}, "sites": [["Cu", "4c", 0.0327, 0.25, 0.137], ["Cu", "4c", 0.2146, 0.25, 0.7759], ["S", "4c", 0.2221, 0.25, 0.42]], "relaxed_in": "r²SCAN", "starting_structure": "a calculated one from the Open Quantum Materials Database"}, "values": {"bulk_modulus_GPa": 66.7, "shear_modulus_GPa": 21.1, "young_modulus_GPa": 57.2, "poisson_ratio": 0.36, "elastically_stable": true, "elastic_constants_GPa": {"C11": 76.6, "C12": 16.2, "C13": 53.8, "C22": 154, "C23": 73.3, "C33": 161, "C44": 21.0, "C55": 16.1, "C66": 7.7}, "density_g_per_cm3": 5.82, "hydrostatic_bulk_modulus_GPa": 58.1, "bulk_modulus_bounds_GPa": [58.1, 75.3], "shear_modulus_bounds_GPa": [16.7, 25.5], "universal_anisotropy_index": 2.9, "bulk_over_shear_modulus": 3.17, "young_moduli_along_x_y_z_GPa": [58.0, 119, 97.2], "linear_compressibilities_along_x_y_z_per_TPa": [12.1, 5.36, -0.28], "longitudinal_sound_speed_km_per_s": 4.04, "transverse_sound_speed_km_per_s": 1.9, "mean_sound_speed_km_per_s": 2.14, "debye_temperature_K": 258, "minimum_lattice_thermal_conductivity_W_per_m_K": 0.71}, "measured": ["Measured on Cu2S (phase not stated): Debye temperature 145 K.", "Measured on Cu2S (α, orthorhombic): Debye temperature 300 K.", "Measured on Cu2S (chalcocite, orthorhombic): density 5.6 g/cm³.", "Measured on Cu2S (chalcocite, P21/c): density 5.7 g/cm³ (given as specific gravity).", "Measured on Cu2S (chalcosite, P21/c): density 5.65 g/cm³."], "ground_state": {"method": "r²SCAN", "program": "dft", "energy_above_hull_meV_per_atom": 31, "magnetic_order": "none"}, "notes_on_the_results": {"notes": ["The crystal is so anisotropic that its polycrystal's shear modulus, and what follows from that, is only a rough guide.", "The remaining notes are on the crystal's structure and ground state.", "Another structure of this formula, one from the Materials Project in space group P2_1/c, lies 12 meV per atom below the crystal.", "Another structure of this formula, one from the Materials Project in space group P4_32_12, lies 6 meV per atom below the crystal."]}, "run_times": {"this_property": ["r²SCAN relaxation in a fixed cell for the elastic constants, 6 runs (12 atoms, 1,870 k-points): from 68 s (5 steps) to 1.9 min (4 steps) on 16 vCPUs (Intel Xeon), summing to 8.8 min."]}}